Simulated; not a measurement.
{"step": "Ir(cod)(Cp)* + O* → Ir(cod)* + cyclo[CH(O)CHCHCHCH]*", "covered_by": "O*, 12 in the cell, or 7.4 a nm²", "abbreviations": {"cod": "1,5-cyclooctadiene, C8H12", "Cp": "cyclopentadienyl, C5H5"}, "face": "Ir(111)", "about": "Part of a network of reactions for the thermal atomic layer deposition of Ir on itself. The slab was cut from the crystal at rev-vdW-DF2's lattice (a = 3.859 Å), and is 11.1 Å thick, with its lowest 67% of atoms held. In rev-vdW-DF2's tests of this slab with Cl, CO and an adatom, a finer k-mesh than the energies' moved an energy of adsorption by up to 0.02 eV (1.0%), a wider cell (where the site was the same) by 0.05 eV (2.3%), and more held layers by 0.06 eV (2.9%), where the percentages are of those energies' mean size.", "method": "Plane-wave PAW DFT in our DFT code. rev-vdW-DF2 made the structures and vibrations, from starts that learned potentials proposed, and r²SCAN+rVV10, optB88-vdW and RPBE are single points on those structures. optB88-vdW is close kin to rev-vdW-DF2, so their agreement shows little. RPBE has no dispersion, so it binds large fragments too weakly, to the slab and to each other. A star marks what is adsorbed. Energies are electronic, with no zero-point energy unless they say so. PET-MAD ran with D3 dispersion. The slab is Ir150, with its lowest 100 atoms held, in a cell of 1.61 nm² by 32.5 Å, with a dipole correction. Its k-mesh is 2×2 shifted for structures and 3×3 shifted for energies, which are extrapolated from a Gaussian smearing of 0.2 eV. Each energy had a search for lower electronic states. rev-vdW-DF2's also tested for a magnet, and the other methods have spin only where it found one. In a bond or a structure the slab's atoms are marked (s) and the layer's (l), and z is from the slab's highest atom under the layer alone. Atoms count as bonded within 1.22 times the sum of their covalent radii plus 0.1 Å, and hollows of different stacking aren't told apart. Wavenumbers are with the slab held still, so by the reduced mass the stretch of a bond to one of its atoms is too low, by up to about half where that atom is much the lighter. The layer is held still too, so the stretch of a heavy atom's bond to one of its light atoms can be several times too low. The layer's copies are spectators, and whatever the equation names is added to them. Every structure has that same count, which stay whole on the slab but are arranged anew, and its energy is taken against the layer alone, as its own search arranged it, which needn't be the lowest way. What is added can squeeze the spectators into the rest of a small cell, which can cost more than on a wide face at this coverage. Only a metal atom that is added, bare or in a complex, may bond to spectators, and not if one of its ligands is their like. Any other bond to one counts as another species, and so as another step. Whether such a layer would form, or last at a process's temperature, isn't tested here. Each reactant and product is at its lowest found, in a cell of its own with the whole layer. But Ir(cod)(Cp)* was sought by landing the free molecule, so a lower form may lie behind a barrier. A path may pass through such a form, and the values still count from the given one.", "the_layer_alone_in_rev-vdW-DF2": {"copies_by_their_bonds": {"O to 3 Ir": 12}}, "search": "The learned potential PET-MAD began 64 scans, and refined the lowest. DFT tried 3 of its lowest paths, and a lower one may exist. Moves between sites, of the spectators too, are taken to be faster than the step.", "known_errors": ["Against 15 barriers of small molecules on Ru, Rh, Ir and NiAl, derived from measurements (three are those of functionals that match molecular beams, one of them RPBE), the mean absolute error was 0.41 eV (46% of the mean size) in rev-vdW-DF2, 0.50 (55%) in r²SCAN+rVV10, 0.35 (39%) in optB88-vdW and 0.16 (18%) in RPBE. On average rev-vdW-DF2 put the 7 from the gas 0.56 eV (77%) too low, the 5 splittings on the surface 0.29 eV (31%) too low and the 3 recombinations 0.28 eV (22%) too high. In rev-vdW-DF2, 29 differences between them of over 0.2 eV (0.87 on average) were 58% off, and 86% had the right sign. So rev-vdW-DF2 missed our pass mark (0.2 eV and 25%, with differences under 50% off and 85% right in sign). RPBE met it. Trends between faces are barely tested. No measured case had a halogen, a precursor or a large ligand, or was on Mo or a silicide.", "In all 26 whole reactions that were checked against tabulated enthalpies (of metal halides, carbonyls and RuO₄), all four methods put the way from the gaseous precursor to the film too far uphill, by a mean 1.6 to 1.9 eV a molecule (47% to 57% of the mean size). Their spread doesn't show this error, and how it's shared among the steps is unknown.", "That check is of clean faces. Among spectators only two values were checked, water's binding among O on Ru and CO's barrier to burning among O on Rh (with 0.44 of a layer, against the measured 0.5), and the mean absolute error was 0.18 eV (20% of the mean size) in rev-vdW-DF2, 0.33 (37%) in r²SCAN+rVV10, 0.18 (21%) in optB88-vdW and 0.27 (30%) in RPBE. These are too few for a pass.", "A lower arrangement may exist. A fragment that is no step's reactant has seldom had such a start.", "Of 161 random states and tops on covered faces, a search twice as long from another seed found one lower by over 0.1 eV for 29 (18%), by 1.12 eV at most, and only a higher one for 25. It found one for 1 of the 2 that had none.", "In 14 random cases with no spin in the narrower cells, VASP's r²SCAN+rVV10 gave the saddles' heights over their two ends within 0.008 eV of this program's on average (1.0% of their mean size), and 0.04 eV at worst."], "outcome": "On the lowest proposed path DFT couldn't converge this step's saddle, so the barrier is only an estimate, which may be too high or too low. The top is no stationary point: DFT relaxed it with its reacting coordinates held where PET-MAD's path was highest, and with springs on any other bond within the adsorbate that was about to part. Its distances from the slab were held too, as a first relaxation slid away from that point or was otherwise unsound. ", "in_rev-vdW-DF2": {"apart": {"Ir(cod)(Cp)*": "C to 1 Ir", "O*": "O to 3 Ir"}, "at_the_top": {"bonds_to_the_slab_Å": {"O32–Ir(s)": [2.02, 2.03, 2.05]}, "own_bonds_Å": {"Ir1–C2": 2.11, "Ir1–C4": 2.19, "C2–C4": 1.43, "C4–C6": 1.52, "C6–C9": 1.54, "Ir1–C12": 2.11, "C9–C12": 1.5, "Ir1–C14": 2.11, "C12–C14": 1.44, "C14–C16": 1.52, "C2–C19": 1.51, "C16–C19": 1.54, "Ir1–C24": 2.16, "C22–C24": 1.42, "C24–C26": 1.45, "C26–C28": 1.4, "C22–C30": 1.4, "C28–C30": 1.41}, "bader_charge_e": -0.08, "bader_charges_e": {"Ir1": 0.65, "C2": -0.06, "C4": -0.1, "C6": 0.05, "C9": 0.04, "C12": -0.07, "C14": -0.07, "C16": 0.05, "C19": 0.06, "C22": -0.05, "C24": -0.17, "C26": -0.1, "C28": -0.03, "C30": -0.04, "O32": -0.78}, "work_function_eV": {"the_layer_alone": 6.26, "with_it": 4.77}, "wavenumbers_cm-1": "122i 43i 27 33 44 47 59 71 88 105 121 167 185 231 265 308 322 368 396 408 424 467 483 505 507 540 562 610 675 676 719 749 763 783 788 806 809 818 823 853 861 881 882 892 958 964 977 981 990 995 1022 1039 1049 1052 1072 1128 1130 1153 1167 1189 1211 1223 1240 1261 1283 1299 1317 1320 1332 1346 1355 1365 1412 1418 1425 1435 1437 1447 1464 2750 2912 2916 2950 2963 2969 2981 2985 2997 3007 3046 3057 3060 3109 3125 3138 3168", "to_the_nearest_spectators_Å": ["Ir1–O(l) 2.31", "H5–O(l) 2.18", "H10–O(l) 2.47"]}}, "notes": ["Some of the clean face's values are from a cell of another width.", "The clean face's top is no saddle.", "The two faces' tops are bound in unlike ways, so their difference includes a change of path."], "run_times": ["a search for a fragment's layers with the learned potential PET-MAD (179 atoms): 2,130 s on 16 vCPUs (AMD EPYC).", "anneals by molecular dynamics, and relaxations with a learned potential, and not DFT (162 atoms): 146 s on one shared H100.", "relaxations with a learned potential, and not DFT (162 atoms): 1 s on one shared H100.", "rev-vdW-DF2 relaxation of a slab in our DFT code, 4 runs (162 atoms): 179 to 242 s each on 16 vCPUs (AMD EPYC).", "a run of our DFT code that needed more memory, 3 runs (162 to 194 atoms): 199 to 404 s each on 16 vCPUs (AMD EPYC, Intel Xeon).", "rev-vdW-DF2 single point on a slab in our DFT code, with a search for lower electronic states, 3 runs (162 to 194 atoms): 723 to 1,520 s each on 32 vCPUs (AMD EPYC, Intel Xeon).", "a search for a fragment's poses with the learned potential PET-MAD (181 atoms): 1,373 s on 16 vCPUs (AMD EPYC).", "a search for a step's saddles with the learned potential PET-MAD, 2 runs (182 to 194 atoms): 8,738 to 10,161 s each on 16 vCPUs (AMD EPYC).", "a search for a fragment's poses among spectators with the learned potential PET-MAD (193 atoms): 1,019 s on 16 vCPUs (Intel Xeon).", "rev-vdW-DF2 search for a saddle and its ends in our DFT code, with the learned potential PET-MAD choosing the steps (194 atoms): 27,949 s on 16 vCPUs (Intel Xeon).", "r²SCAN+rVV10 single point on a slab in our DFT code, with a search for lower electronic states, 2 runs (162 to 194 atoms): 968 to 1,322 s each on 16 vCPUs (AMD EPYC, Intel Xeon).", "optB88-vdW single point on a slab in our DFT code, with a search for lower electronic states, 2 runs (162 to 194 atoms): 267 to 376 s each on 16 vCPUs (AMD EPYC, Intel Xeon).", "RPBE single point on a slab in our DFT code, with a search for lower electronic states, 2 runs (162 to 194 atoms): 201 to 354 s each on 16 vCPUs (AMD EPYC, Intel Xeon).", "rev-vdW-DF2 single point on a slab in our DFT code, with a search for lower electronic states (162 atoms): 91 s on 16 vCPUs (AMD EPYC).", "rev-vdW-DF2 relaxation of a held top in our DFT code, with the learned potential PET-MAD choosing the steps (194 atoms): 539 s on 16 vCPUs (Intel Xeon).", "rev-vdW-DF2 force constants of an adsorbate by finite differences in our DFT code, 6 runs (194 atoms): 2,922 to 7,035 s each on 16 vCPUs (Intel Xeon)."]}